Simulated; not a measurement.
{"property": "binding energies and charge levels of a defect pair", "host": "β-Si₃N₄", "formula": "Si3N4", "space_group": "P6_3/m", "defect": "O on a site of N next to an interstitial H", "symbol": "O_N–H_i", "method": "The defects' values and the gaps are calculated by DFT, and not measured. The main ones are the hybrid HSE06's, with PBE0's and r²SCAN's beside them where those were obtained. The program is the DFT code, a plane-wave PAW code, at 420 eV, with one mean-value k-point in each supercell. In every functional the cell is held at r²SCAN's lattice, and the host's sites and the distances between them are r²SCAN's. At each charge r²SCAN relaxed many starts in the small cell (sites, bonds made or broken, spins and random moves), and the best of those in the main cell. HSE06 then relaxed the best few at the charges that might be stable, with further starts where a carrier might settle on one atom. PBE0, whose gap is wider, relaxed HSE06's lowest states again. Charged cells have Kumagai and Oba's correction (Phys. Rev. B 89, 195205), by our own code, with the static permittivity. Band edges are the perfect crystal's in the same functional, a hybrid's from a coarse mesh plus r²SCAN's change to a fine one, and they aren't shifted to the measured gap. As a check of the size, r²SCAN's lowest structures were relaxed again in the large cell. There is no spin–orbit coupling, dispersion term or vibrational energy. Each run's spin is collinear and fixed. Open shells with no net spin were tried only on dangling bonds in a covalent crystal, or where some moments had turned over by themselves. Holes on separate anions were mostly tried only with parallel spins, so their net spin is undecided.", "known_error": "Against 60 measured levels of pairs, most of them in Si and none a deep one in an oxide, this method's HSE06 missed by 0.09 eV on average and by at most 0.42, so close levels or spins may be in the wrong order, and 14 of the 60 came out metastable or at or beyond a band's edge. Against 18 measured binding energies HSE06 missed by 0.21 eV on average and by at most 0.74, nearly always binding too strongly. Other functionals' values weren't checked against measurements. Levels in wide-gap oxides and nitrides are probably less sure, since they move with the share of exact exchange. The large cell moved about 95% of r²SCAN's levels and bindings by 0.09 eV or less, though it tends to move a layered host's further. Searching 61 defects again, with three times the random moves, found a lower state in HSE06 for 5 of them, by 0.2 to 0.5 eV, and at 7 of 183 stable charges.", "definitions": "The two parts are nearest neighbours of their kinds of site, and an interstitial lies beside its partner or on an atom beside it. A binding energy is the separate parts' energy less the pair's, so it's positive where they attract. At a fixed charge the parts share it in the cheapest way that their counted states allow, which may leave a hole (h⁺) or an electron (e⁻) to the crystal. At a given Fermi level each has its own stable charge, and electrons come and go at that level. A neutral defect is the lowest of its neutral state and its charged ones with their carriers given to the crystal, at the band's edge or self-trapped. Each charge has the lowest sites, shape and spin that were found for it, so a level may join states on unlike sites. Levels are thermodynamic. Stable charges, structures and unlabelled values are HSE06's. A level at or just beyond an edge is of a localised state, and may lie inside the real gap, above all where HSE06's is too narrow. Another functional's values are for the same charges, from its own valence band, and may lie outside its own gap. They're left out where no such state was obtained in it, or its lowest isn't counted. A state isn't counted if a carrier has over 30% of its weight spread on the far half of the atoms, so shallow, hydrogen-like levels are missing, and such a donor or acceptor shows as charged across the gap. Nor is one in which the host breaks down at an extreme charge, by joining its anions with more holes than the parts bring or by further atoms leaving their sites, though most that have a milder charge's shape do count, as do most pairs with v_O at +2. Such states weren't searched in full. A state's energy is its cell's less the perfect cell's, with its electrons exchanged at the valence band's top and no reservoir for its atoms. Its nearest atoms are in Å from its middle. An atom's moment is the spin in its share of the cell, which can be a neighbour's dangling bond's. A small v is a vacancy.", "notes_with_values_in_HSE06_unless_they_name_another_method": ["Some of these results are doubtful; see the notes after them."], "band_gap_eV": {"HSE06": 5.78, "PBE0": 6.54, "r2SCAN": 4.99}, "binding_energies": {"at_fixed_charge": [{"reaction": "O_N(+1) + H_i(+1) → O_N–H_i(+2)", "binding_eV": {"HSE06": -0.86, "PBE0": -0.86, "r2SCAN": -0.86, "r2SCAN_in_the_large_cell": -0.86}}, {"reaction": "O_N(+1) + H_i(-1) → O_N–H_i(0)", "binding_eV": {"HSE06": 2.62, "PBE0": 2.63, "r2SCAN": 2.68, "r2SCAN_in_the_large_cell": 2.7}}, {"reaction": "O_N(-1) + H_i(-1) → O_N–H_i(-2)", "binding_eV": {"HSE06": -0.09, "PBE0": -0.09, "r2SCAN": -0.1, "r2SCAN_in_the_large_cell": -0.11}}, {"reaction": "O_N(-3) + H_i(-1) → O_N–H_i(-4)", "binding_eV": {"HSE06": -0.63, "PBE0": -0.63, "r2SCAN": -0.61, "r2SCAN_in_the_large_cell": -0.55}}], "by_fermi_level_in_HSE06": [{"fermi_level": "the valence band's top", "reaction": "O_N(+1) + H_i(+1) → O_N–H_i(+2)", "binding_eV": {"HSE06": -0.86}}, {"fermi_level": "mid-gap", "reaction": "O_N(+1) + H_i(+1) + 2 e⁻ → O_N–H_i(0)", "binding_eV": {"HSE06": 1.74}}, {"fermi_level": "the conduction band's bottom", "reaction": "O_N(-3) + H_i(-1) → O_N–H_i(-4)", "binding_eV": {"HSE06": -0.63}}], "between_neutral_defects_in_HSE06": {"binding_eV": {"HSE06": 4.07}, "with_their_carriers_in_the_crystal": []}}, "stable_charges_in_HSE06": [2, 0, -2, -4], "charge_transition_levels": [{"transition": "(+2/0)", "above_valence_band_eV": {"HSE06": 1.59, "PBE0": 1.97, "r2SCAN": 0.91, "r2SCAN_in_the_large_cell": 0.9}, "below_conduction_band_in_HSE06_eV": 4.19}, {"transition": "(0/-2)", "above_valence_band_eV": {"HSE06": 5.31, "PBE0": 5.7, "r2SCAN": 4.71, "r2SCAN_in_the_large_cell": 4.72}, "below_conduction_band_in_HSE06_eV": 0.47}, {"transition": "(-2/-4)", "above_valence_band_eV": {"HSE06": 5.45, "PBE0": 5.84, "r2SCAN": 4.79, "r2SCAN_in_the_large_cell": 4.76}, "below_conduction_band_in_HSE06_eV": 0.33}], "levels_of_metastable_charges_between": [{"transition": "(+2/+1)", "above_valence_band_eV": {"HSE06": 4.07}, "below_conduction_band_in_HSE06_eV": 1.7}, {"transition": "(-1/-2)", "above_valence_band_eV": {"HSE06": 4.73, "r2SCAN": 4.25}, "below_conduction_band_in_HSE06_eV": 1.04}, {"transition": "(-2/-3)", "above_valence_band_eV": {"HSE06": 5.59, "r2SCAN": 4.85}, "below_conduction_band_in_HSE06_eV": 0.19}, {"transition": "(-3/-4)", "above_valence_band_eV": {"HSE06": 5.31, "r2SCAN": 4.72}, "below_conduction_band_in_HSE06_eV": 0.47}], "parts_alone": {"O_N": {"stable_charges_in_HSE06": [1, -1, -3], "charge_transition_levels": [{"transition": "(+1/-1)", "above_valence_band_eV": {"HSE06": 3.95, "PBE0": 4.34, "r2SCAN": 3.32, "r2SCAN_in_the_large_cell": 3.32}, "below_conduction_band_in_HSE06_eV": 1.83}, {"transition": "(-1/-3)", "above_valence_band_eV": {"HSE06": 5.18, "PBE0": 5.57, "r2SCAN": 4.53, "r2SCAN_in_the_large_cell": 4.54}, "below_conduction_band_in_HSE06_eV": 0.59}], "levels_of_metastable_charges_between": [{"transition": "(+1/0)", "above_valence_band_eV": {"HSE06": 4.14, "PBE0": 4.53, "r2SCAN": 3.44, "r2SCAN_in_the_large_cell": 3.43}, "below_conduction_band_in_HSE06_eV": 1.63}, {"transition": "(0/-1)", "above_valence_band_eV": {"HSE06": 3.75, "PBE0": 4.14, "r2SCAN": 3.21, "r2SCAN_in_the_large_cell": 3.21}, "below_conduction_band_in_HSE06_eV": 2.02}, {"transition": "(-2/-3)", "above_valence_band_eV": {"HSE06": 4.42, "r2SCAN": 3.74}, "below_conduction_band_in_HSE06_eV": 1.36}]}, "H_i": {"stable_charges_in_HSE06": [1, -1], "charge_transition_levels": [{"transition": "(+1/-1)", "above_valence_band_eV": {"HSE06": 3.33, "PBE0": 3.71, "r2SCAN": 2.68, "r2SCAN_in_the_large_cell": 2.68}, "below_conduction_band_in_HSE06_eV": 2.45}], "levels_of_metastable_charges_between": [{"transition": "(+1/0)", "above_valence_band_eV": {"HSE06": 3.96, "r2SCAN": 3.14}, "below_conduction_band_in_HSE06_eV": 1.82}, {"transition": "(0/-1)", "above_valence_band_eV": {"HSE06": 2.7, "r2SCAN": 2.21}, "below_conduction_band_in_HSE06_eV": 3.08}]}}, "states": [{"method": "HSE06", "charge": 2, "stable_for_fermi_levels_eV": [0.0, 1.59], "net_spin_μB": 0, "structure": "One H lies between the sites, with 1 N at 1.03 Å. One O lies on a 3-fold site of N, with 1 H at 1.73 Å and 3 Si at 1.83 Å. Those two atoms are 1.73 Å apart.", "energy_eV": {"HSE06": -201.063}, "of_which_Kumagai_Oba_correction_eV": 0.877, "nearest_atoms": ["H 0.00 0.00 -0.86", "O 0.00 0.00 0.86", "N 0.00 0.00 -1.89", "Si 1.68 0.72 0.91", "Si -0.21 -1.82 0.91", "Si -1.47 1.10 0.91", "Si 1.68 0.73 -2.04", "Si -1.48 1.09 -2.04", "Si -0.21 -1.82 -2.04"], "next_state_found": {"method": "HSE06", "higher_by_eV": {"HSE06": 0.21}, "net_spin_μB": 0, "structure": "One H lies between the sites, with 1 N at 1.07 Å. One O lies on a 3-fold site of N, with 3 Si at 1.76 to 1.86 Å. Those two atoms are 2.44 Å apart."}}, {"method": "HSE06", "charge": 1, "stable_for_fermi_levels_eV": null, "net_spin_μB": 1, "structure": "One H lies between the sites, with 1 N at 1.04 Å. One O lies 0.51 Å from a 3-fold site of N, with 2 Si at 1.65 Å and 1 H at 1.74 Å. Those two atoms are 1.74 Å apart. Its largest moments, in μB, are 0.49 on Si and 0.14 on O.", "energy_eV": {"HSE06": -196.992}, "of_which_Kumagai_Oba_correction_eV": 0.226}, {"method": "HSE06", "charge": 0, "stable_for_fermi_levels_eV": [1.59, 5.31], "net_spin_μB": 0, "structure": "One Si lies between the sites, with 1 H at 1.47 Å and 3 N at 1.72 to 1.74 Å. One O lies on a 3-fold site of N, with 2 Si at 1.64 Å. One H lies between the sites, with 1 Si at 1.47 Å. A 4-fold site of Si is empty, 1.13 Å from the Si, 1.94 Å from the O and 2.60 Å from the H.", "energy_eV": {"HSE06": -197.889}, "of_which_Kumagai_Oba_correction_eV": 0, "nearest_atoms": ["Si 0.55 -0.41 0.00", "O -1.98 1.31 0.00", "H 1.88 -1.03 0.00", "Si -1.64 2.91 0.00", "Si -3.43 0.52 0.00", "N 0.97 1.26 0.00", "N -0.27 -0.88 -1.45", "N -0.27 -0.88 1.46"]}, {"method": "HSE06", "charge": -1, "stable_for_fermi_levels_eV": null, "net_spin_μB": 1, "structure": "One Si lies between the sites, with 1 H at 1.47 Å and 3 N at 1.72 to 1.74 Å. One O lies on a 3-fold site of N, with 2 Si at 1.62 to 1.66 Å. One H lies between the sites, with 1 Si at 1.47 Å. A 4-fold site of Si is empty, 1.13 Å from the Si, 1.93 Å from the O and 2.59 Å from the H. Its largest moments, in μB, are 0.27 on Si and 0.22 on Si.", "energy_eV": {"HSE06": -192.008}, "of_which_Kumagai_Oba_correction_eV": 0.202}, {"method": "HSE06", "charge": -2, "stable_for_fermi_levels_eV": [5.31, 5.45], "net_spin_μB": 0, "structure": "One H lies between the sites, with 1 Si at 1.55 Å. One O lies between the sites, with 3 Si at 1.63 to 2.07 Å. A 3-fold site of N is empty, 1.62 Å from the H and 1.09 Å from the O. Those two atoms are 2.27 Å apart. Of the host's other atoms, these have drawn together: Si–Si from 2.91 to 2.40 Å.", "energy_eV": {"HSE06": -187.274}, "of_which_Kumagai_Oba_correction_eV": 0.792, "nearest_atoms": ["H 0.70 -0.99 -0.36", "O -0.81 0.68 -0.05", "Si 0.85 0.53 -0.66", "Si -1.57 -0.72 0.30", "Si 1.10 0.84 1.71", "Si -2.41 1.93 0.36", "N -2.95 0.28 0.47", "N 2.63 0.21 -1.02", "N -1.48 -1.72 -1.10"], "next_state_found": {"method": "HSE06", "higher_by_eV": {"HSE06": 0.03}, "net_spin_μB": 0, "structure": "One O lies between the sites, with 2 Si at 1.68 to 1.76 Å and 1 H at 2.17 Å. One H lies between the sites, with 2 Si at 1.61 to 1.66 Å. A 3-fold site of N is empty, 1.39 Å from the O and 1.36 Å from the H. Those two atoms are 2.17 Å apart. Of the host's other atoms, these have drawn together: Si–Si from 3.05 to 2.54 Å and Si–Si from 3.05 to 2.55 Å."}}, {"method": "HSE06", "charge": -3, "stable_for_fermi_levels_eV": null, "net_spin_μB": 1, "structure": "One O lies between the sites, with 2 Si at 1.74 Å and 1 H at 2.24 Å. One H lies between the sites, with 2 Si at 1.61 to 1.64 Å. A 3-fold site of N is empty, 1.55 Å from the O and 1.35 Å from the H. Those two atoms are 2.24 Å apart. Of the host's other atoms, these have drawn together: Si–Si from 3.05 to 2.56 Å and Si–Si from 3.05 to 2.49 Å. Its largest moments, in μB, are 0.24 on Si, 0.17 on Si and 0.15 on Si.", "energy_eV": {"HSE06": -181.685}, "of_which_Kumagai_Oba_correction_eV": 1.846}, {"method": "HSE06", "charge": -4, "stable_for_fermi_levels_eV": [5.45, 5.78], "net_spin_μB": 0, "structure": "One Si lies between the sites, with 1 O at 1.64 Å, 3 N at 1.75 to 1.77 Å and 1 H at 1.98 Å. One O lies between the sites, with 2 Si at 1.64 to 1.80 Å. One H lies between the sites, with 2 Si at 1.60 Å. A 3-fold site of N is empty, 2.50 Å from the Si, 1.91 Å from the O and 1.39 Å from the H. A 4-fold site of Si is empty, 1.01 Å from the Si, 2.65 Å from the O and 2.40 Å from the H. The two empty sites are 3.30 Å apart. Of the host's other atoms, these have drawn together: Si–Si from 3.05 to 2.42 Å and Si–Si from 3.05 to 2.42 Å.", "energy_eV": {"HSE06": -176.376}, "of_which_Kumagai_Oba_correction_eV": 3.228, "nearest_atoms": ["Si 0.02 0.90 0.00", "O 1.37 -0.01 0.00", "H -0.90 -0.85 0.00", "Si 1.41 -1.81 0.00", "Si -0.44 -1.28 1.47", "Si -0.44 -1.28 -1.47", "N -0.65 0.52 1.58", "N -0.65 0.52 -1.58", "N 0.69 2.55 0.00", "N -2.19 2.60 0.00", "N -2.14 -1.87 1.54", "N -2.14 -1.87 -1.55"], "next_state_found": {"method": "HSE06", "higher_by_eV": {"HSE06": 0.37}, "net_spin_μB": 0, "structure": "One Si lies between the sites, with 1 O at 1.65 Å, 3 N at 1.73 to 1.78 Å and 1 Si at 2.48 Å. One H lies between the sites, with 2 Si at 1.57 to 1.64 Å. One O lies between the sites, with 2 Si at 1.65 to 1.83 Å. A 4-fold site of Si is empty, 1.10 Å from the Si, 4.14 Å from the H and 2.74 Å from the O. A 3-fold site of N is empty, 2.43 Å from the Si, 1.20 Å from the H and 1.88 Å from the O. The two empty sites are 3.30 Å apart. Of the host's other atoms, these have drawn together: Si–Si from 3.05 to 2.43 Å."}}, {"method": "HSE06", "charge": -5, "stable_for_fermi_levels_eV": null, "net_spin_μB": 1, "structure": "One O lies between the sites, with 2 Si at 1.63 to 1.82 Å. One Si lies between the sites, with 1 O at 1.63 Å and 3 N at 1.74 to 1.77 Å. One H lies between the sites, with 1 Si at 1.60 Å. A 4-fold site of Si is empty, 2.71 Å from the O, 1.08 Å from the Si and 4.53 Å from the H. A 3-fold site of N is empty, 2.03 Å from the O, 2.48 Å from the Si and 1.73 Å from the H. The two empty sites are 3.30 Å apart. Of the host's other atoms, these have drawn together: Si–Si from 3.05 to 2.40 Å and Si–Si from 3.05 to 2.40 Å. Its largest moments, in μB, are 0.17 on Si, 0.17 on Si and 0.17 on Si.", "energy_eV": {"HSE06": -169.494}, "of_which_Kumagai_Oba_correction_eV": 4.944}], "search": {"charges_tried": [-6, -5, -4, -3, -2, -1, 0, 1, 2, 3, 4], "r2SCAN_relaxations_in_the_small_cell": 765, "r2SCAN_relaxations_in_the_main_cell": 62, "HSE06_relaxations": 26}, "host_crystal": {"lattice": "relaxed in r²SCAN", "primitive_cell_Å": ["0.0000 0.0000 -2.9056", "3.8027 -6.5865 0.0000", "-7.6055 0.0000 0.0000"], "atoms_Å": ["Si -4.0126 -3.9121 -2.1792", "Si 0.2099 -2.6744 -0.7264", "Si 1.3817 -5.4311 -0.7264", "Si -5.1844 -1.1554 -2.1792", "Si -2.2112 -1.5190 -2.1792", "Si -1.5916 -5.0676 -0.7264", "N -3.8027 -2.1955 -2.1792", "N 0.0000 -4.3910 -0.7264", "N -2.4278 -4.6168 -2.1792", "N -1.3750 -1.9697 -0.7264", "N -4.8211 -4.4109 -0.7264", "N 1.0184 -2.1756 -2.1792", "N 1.4094 -6.3806 -2.1792", "N -5.2121 -0.2059 -0.7264"], "static_permittivity_in_r2SCAN_xx_yy_zz": [7.7, 7.7, 7.7], "supercells": {"small": {"atoms": 84, "nearest_image_Å": 9.6}, "main": {"atoms": 168, "nearest_image_Å": 13.2, "matrix": [[0, 2, 1], [0, 1, -1], [-4, -1, 0]], "k_point": [0.105, -0.188, -0.292]}, "large": {"atoms": 336, "nearest_image_Å": 16.3}}}, "notes_on_the_results": {"notes_with_values_in_HSE06_unless_they_name_another_method": ["O_N–H_i(0) has more of the host's atoms off their sites than at +2, so its further carriers may be held by the rearranged host as much as by the defect.", "O_N–H_i(-4) has more of the host's atoms off their sites than at +2, so its further carriers may be held by the rearranged host as much as by the defect.", "O_N–H_i(-4) has more electrons than such parts usually hold, near the conduction band, so some may be the host's own.", "O_N–H_i(-4) has a charge correction of 3.2 eV, so its energy is less sure.", "O_N(0) has more of the host's atoms off their sites than at +1, so its further carriers may be held by the rearranged host as much as by the defect.", "O_N(-1) has more of the host's atoms off their sites than at +1, so its further carriers may be held by the rearranged host as much as by the defect.", "O_N(-3) has more of the host's atoms off their sites than at +1, so its further carriers may be held by the rearranged host as much as by the defect.", "O_N(-3) has more electrons than such parts usually hold, near the conduction band, so some may be the host's own."]}, "run_times": ["search of many r²SCAN relaxations, four at a time, in the small cell, 15 runs (84 to 85 atoms): 411 to 1,801 s each on 16 vCPUs (AMD EPYC).", "r²SCAN relaxation, in the main cell, 63 runs: 36 to 368 s each on 8 vCPUs (AMD EPYC, Intel Xeon).", "HSE06 band edges, in the primitive cell (14 atoms): 13 s on 32 vCPUs (AMD EPYC).", "r²SCAN band edges, in the primitive cell, 2 runs (14 atoms): 4 to 16 s each on 32 vCPUs (AMD EPYC).", "HSE06 relaxation, in the main cell, 27 runs: 5 to 20 s each on one H100.", "r²SCAN relaxation, in the large cell: 35 s on 32 vCPUs (AMD EPYC).", "r²SCAN relaxation, in the large cell, 4 runs: 6 to 7 s each on one H100.", "PBE0 relaxation, in the main cell, 5 runs: 5 to 6 s each on one H100.", "PBE0 band edges, in the primitive cell (14 atoms): 11 s on 32 vCPUs (AMD EPYC)."]}